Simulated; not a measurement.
{"material": "amorphous SiO₂/largely crystalline HfO₂ with an oxide layer of 50% Ca and 50% Mg", "family": "dipole layers between amorphous silica and largely crystalline hafnia", "design": {"dopant": "Mg", "codopant": "Ca", "share": 50}, "added_cations_1e14_per_cm2": {"Ca": 3.63, "Mg": 3.63}, "method": "Learned potentials made this structure. NEP89 quenched the two films, and PET-MAD relaxed them, and then, with every mass set to 25 u, melted the middle of the stack at 5000 K, held it at 3200 K for 4.5 ps, cooled it to 1400 K in 9 ps and then to 100 K, and relaxed it. r²SCAN at 500 eV (PAW, Γ point, dipole correction) then relaxed it for up to 12 steps, towards 0.12 eV/Å. Atoms tagged 0 stayed where the potentials put them, and those tagged 2 moved as one body. The undoped stacks' and crystalline oxides' values were calculated beforehand in the DFT code, with the same PAW files. A threshold shift is the vacuum step of a blank, which is the same stack with a layer of HfO₂, less this stack's.", "check_against_measurements": "This method missed its check: for six elements, differences between mean shifts were 0.32 V off, where 0.25 was allowed and predicting no change gives 0.44. That supports a large change's direction, and not its size. The other quantities are unchecked. No measured shift was compared for Ca.", "limits": "There is no silicon channel, gate metal or fixed charge, and the layer was put at the interface by hand. The potentials have no explicit long-range electrostatics. PET-MAD's energies favour large dipoles more than r²SCAN's do, so it probably exaggerates differences between layers. The slab's free faces can set its gap. The melt's height is fixed by an assumed volume for each oxide, which the added thickness mostly repeats.", "note": "This is one small glass. Its step scatters from glass to glass by 0.6 to 1.2 V, depending on the layer, so only the mean of many is a prediction. A state's shares are as the DFT code divides it among the atoms, and another division would give other shares.", "zero_of_the_shifts": "The blank only adds HfO₂ to HfO₂, which should shift nothing, yet its vacuum step lies 0.26 ± 0.05 V from that of the stack with no layer, for an unknown cause. So the zero of these shifts is unsure by about that much, and those from the blank were mostly more negative than the measured ones.", "threshold_shift_of_all_cells_V": {"mean": -0.598, "standard_error": 0.076, "cells": 128, "mean_from_the_stack_with_no_layer": -0.333}, "r2SCAN": {"vacuum_step_hafnia_less_silica_eV": -2.026, "slab_gap_eV": 3.771, "highest_filled_state_shares": {"O": 0.91, "Si": 0.0, "Hf": 0.01, "Mg": 0.02, "Ca": 0.05}, "lowest_empty_state_shares": {"O": 0.4, "Si": 0.0, "Hf": 0.6, "Mg": 0.0, "Ca": 0.0}, "threshold_shift_V": 1.075, "largest_force_left_eV_per_angstrom": 0.076, "dopants": {"Ca": {"effective_coordination_number": 5.19, "oxygen_bond_angstrom": 2.394, "share_of_its_oxygens_on_Si": 0.58, "share_of_its_oxygens_on_Hf": 0.42}, "Mg": {"effective_coordination_number": 4.37, "oxygen_bond_angstrom": 2.064, "share_of_its_oxygens_on_Si": 0.5, "share_of_its_oxygens_on_Hf": 0.5}}, "Si_O_Si_bridges": 43, "oxygens_on_one_Si": 10, "O_O_bonds": 0}, "structure_from_the_learned_potentials": {"cell_angstrom": [10.5, 10.5, 28.0], "elements": "O O O O Si O O Si O O O Si O O Si O O Si O O O O O O O O O O Si O Si O Si O O Si O Si O O O O Si O Si O O Si O O Si Si Si O O Si O O O O O Si Si O Si Si O Si Si Si O O O O O O O O O O Hf Hf Hf Hf Hf O Hf O O Hf Hf O O O O O O O O Hf O O O Hf Hf O Hf O O Hf Hf O Hf O O Hf O O O O O O Hf O O Hf Hf Hf O O Hf Hf Hf O Hf O O O O O O O O O Mg Ca Mg Mg O Ca Ca O O O O Mg O Ca O O", "tags": "0100001010110000100011001011011001110111011010101010100011111110001101102121212122212111221212222211221212211112222121111221121121112222111112211111111111111111", "positions_angstrom": [[1.927, 1.31, 7.485], [8.323, 7.681, 16.805], [3.949, 4.829, 5.714], [0.362, 1.265, 5.364], [1.901, 1.433, 5.852], [4.692, 8.739, 5.23], [5.97, 6.725, 11.496], [2.369, 4.428, 5.844], [0.165, 2.09, 14.177], [0.579, 6.617, 7.288], [0.903, 6.504, 11.682], [4.958, 7.961, 11.183], [9.398, 4.539, 7.065], [5.057, 4.369, 7.915], [8.849, 8.543, 5.91], [2.846, 0.21, 5.338], [1.57, 0.583, 12.557], [0.757, 1.27, 8.602], [10.086, 7.746, 5.189], [2.122, 8.178, 5.709], [9.761, 7.303, 14.525], [7.499, 6.899, 9.252], [7.41, 8.107, 5.277], [7.438, 3.297, 8.29], [5.063, 2.692, 9.646], [5.612, 6.641, 6.524], [4.806, 8.099, 9.562], [3.627, 1.041, 11.139], [5.364, 5.053, 6.484], [9.9, 3.686, 11.743], [2.256, 6.898, 12.558], [6.166, 9.104, 7.348], [8.04, 3.655, 6.813], [2.838, 5.613, 13.275], [0.272, 5.011, 9.468], [8.522, 8.191, 9.067], [9.86, 1.13, 7.797], [1.012, 0.728, 14.119], [6.727, 3.468, 13.057], [0.191, 2.625, 9.277], [2.357, 2.89, 5.291], [9.943, 7.732, 9.766], [7.222, 6.114, 10.637], [6.804, 4.389, 6.003], [0.37, 3.663, 10.481], [1.598, 4.3, 7.3], [6.226, 1.279, 11.374], [5.981, 8.136, 6.04], [9.842, 8.496, 12.271], [1.528, 5.65, 5.089], [6.344, 1.928, 12.915], [9.491, 1.085, 6.21], [6.077, 3.774, 9.033], [8.904, 10.156, 5.758], [3.611, 9.394, 7.536], [0.962, 7.053, 5.771], [5.538, 9.24, 11.951], [1.361, 0.509, 9.914], [7.945, 9.421, 9.893], [1.775, 2.944, 11.156], [7.731, 1.101, 13.312], [0.069, 8.45, 13.738], [4.986, 1.25, 10.305], [8.875, 8.168, 7.484], [4.966, 9.235, 8.427], [0.256, 5.11, 7.803], [3.456, 7.708, 11.789], [9.964, 7.184, 11.268], [3.306, 9.262, 5.937], [2.029, 1.32, 11.187], [5.212, 0.133, 9.201], [8.444, 2.309, 5.99], [2.621, 6.6, 22.848], [2.61, 0.497, 19.087], [2.617, 1.351, 22.851], [4.207, 0.596, 16.96], [6.118, 9.04, 22.907], [1.182, 3.145, 17.792], [4.366, 1.39, 20.897], [2.876, 8.194, 18.602], [9.619, 5.229, 21.377], [4.369, 2.644, 22.481], [0.87, 7.892, 22.479], [9.956, 4.243, 17.49], [7.868, 7.893, 22.479], [3.746, 8.476, 15.934], [1.028, 6.952, 18.668], [8.121, 0.119, 17.116], [7.868, 1.393, 20.896], [0.869, 2.642, 22.48], [0.72, 1.5, 18.744], [2.619, 9.041, 22.911], [6.452, 6.338, 15.001], [0.87, 4.114, 21.091], [0.865, 1.392, 20.895], [2.619, 3.792, 22.909], [9.618, 6.597, 22.849], [7.866, 6.643, 20.894], [6.124, 9.341, 14.993], [2.569, 9.67, 17.077], [6.117, 6.599, 22.849], [9.619, 3.788, 22.902], [0.896, 8.326, 17.088], [2.621, 10.479, 21.382], [9.662, 9.306, 17.489], [6.118, 1.35, 22.851], [6.119, 5.229, 21.378], [9.332, 2.539, 18.447], [9.601, 7.943, 18.967], [7.874, 6.705, 18.702], [4.527, 1.438, 18.747], [7.868, 9.366, 21.091], [6.119, 10.479, 21.381], [9.619, 9.037, 22.902], [6.119, 3.791, 22.906], [7.838, 1.167, 18.798], [4.367, 6.64, 20.892], [6.046, 7.826, 18.123], [6.119, 5.506, 19.281], [4.061, 3.272, 18.155], [4.484, 5.77, 17.09], [4.368, 4.114, 21.092], [4.368, 7.891, 22.479], [9.613, 5.418, 19.172], [0.711, 0.265, 17.204], [7.869, 2.644, 22.48], [5.649, 7.885, 16.094], [8.406, 6.186, 15.433], [4.369, 9.364, 21.092], [2.634, 5.622, 19.228], [5.812, 4.161, 17.465], [4.34, 6.798, 18.827], [9.62, 10.479, 21.379], [0.873, 9.365, 21.092], [2.619, 5.229, 21.379], [7.868, 4.115, 21.09], [6.088, 0.16, 19.304], [7.818, 5.169, 17.287], [6.439, 2.53, 18.473], [9.643, 0.081, 19.261], [6.656, 4.656, 10.254], [9.619, 1.347, 22.852], [0.868, 6.64, 20.894], [0.922, 5.63, 17.202], [2.666, 4.406, 17.252], [4.881, 4.662, 14.172], [3.856, 1.994, 15.474], [8.983, 2.73, 13.151], [8.61, 6.26, 11.52], [1.229, 4.185, 14.162], [4.1, 9.762, 13.735], [2.982, 3.704, 15.365], [2.376, 0.497, 15.021], [1.66, 8.07, 13.576], [5.076, 1.422, 13.828], [7.311, 10.048, 11.579], [0.018, 9.922, 14.42], [6.781, 0.863, 15.492], [5.774, 3.158, 15.82], [9.541, 4.503, 15.462]]}, "structure_after_r2SCAN": {"cell_angstrom": [10.5, 10.5, 28.0], "elements": "O O O O Si O O Si O O O Si O O Si O O Si O O O O O O O O O O Si O Si O Si O O Si O Si O O O O Si O Si O O Si O O Si Si Si O O Si O O O O O Si Si O Si Si O Si Si Si O O O O O O O O O O Hf Hf Hf Hf Hf O Hf O O Hf Hf O O O O O O O O Hf O O O Hf Hf O Hf O O Hf Hf O Hf O O Hf O O O O O O Hf O O Hf Hf Hf O O Hf Hf Hf O Hf O O O O O O O O O Mg Ca Mg Mg O Ca Ca O O O O Mg O Ca O O", "tags": "0100001010110000100011001011011001110111011010101010100011111110001101102121212122212111221212222211221212211112222121111221121121112222111112211111111111111111", "positions_angstrom": [[1.927, 1.31, 7.485], [8.491, 7.688, 16.474], [3.949, 4.829, 5.714], [0.362, 1.265, 5.364], [1.901, 1.433, 5.852], [4.692, 8.739, 5.23], [5.996, 6.704, 11.506], [2.369, 4.428, 5.844], [0.273, 2.096, 14.206], [0.579, 6.617, 7.288], [0.972, 6.582, 11.618], [5.064, 7.986, 11.121], [9.398, 4.539, 7.065], [5.057, 4.369, 7.915], [8.849, 8.543, 5.91], [2.846, 0.21, 5.338], [1.533, 0.596, 12.473], [0.757, 1.27, 8.602], [10.086, 7.746, 5.189], [2.122, 8.178, 5.709], [9.97, 7.238, 14.321], [7.522, 6.923, 9.271], [7.41, 8.107, 5.277], [7.438, 3.297, 8.29], [5.06, 2.708, 9.666], [5.612, 6.641, 6.524], [4.866, 8.057, 9.511], [3.704, 1.007, 11.177], [5.364, 5.053, 6.484], [10.13, 3.786, 11.863], [2.346, 7.003, 12.446], [6.166, 9.104, 7.348], [8.04, 3.655, 6.813], [2.951, 5.699, 13.096], [0.315, 4.971, 9.461], [8.552, 8.205, 9.059], [9.86, 1.13, 7.797], [1.083, 0.735, 14.063], [6.958, 3.503, 12.906], [0.132, 2.55, 9.39], [2.357, 2.89, 5.291], [9.98, 7.706, 9.713], [7.262, 6.118, 10.642], [6.804, 4.389, 6.003], [0.449, 3.658, 10.497], [1.598, 4.3, 7.3], [6.363, 1.298, 11.265], [5.981, 8.136, 6.04], [9.901, 8.581, 12.182], [1.528, 5.65, 5.089], [6.536, 1.971, 12.782], [9.491, 1.085, 6.21], [6.081, 3.781, 9.034], [8.904, 10.156, 5.758], [3.611, 9.394, 7.536], [0.962, 7.053, 5.771], [5.689, 9.27, 11.827], [1.451, 0.492, 9.862], [8.027, 9.459, 9.867], [1.897, 2.941, 11.087], [7.884, 1.123, 13.219], [0.178, 8.488, 13.622], [5.049, 1.246, 10.298], [8.875, 8.168, 7.484], [4.966, 9.235, 8.427], [0.256, 5.11, 7.803], [3.546, 7.85, 11.722], [10.012, 7.224, 11.229], [3.306, 9.262, 5.937], [2.1, 1.302, 11.132], [5.204, 0.139, 9.179], [8.444, 2.309, 5.99], [2.84, 6.657, 22.514], [2.835, 0.543, 18.743], [2.836, 1.408, 22.517], [4.466, 0.652, 16.627], [6.338, 9.097, 22.573], [1.381, 3.184, 17.459], [4.585, 1.447, 20.563], [3.069, 8.229, 18.31], [9.838, 5.286, 21.043], [4.588, 2.701, 22.147], [1.089, 7.949, 22.145], [10.149, 4.255, 17.141], [8.087, 7.95, 22.144], [3.92, 8.53, 15.635], [1.205, 6.968, 18.323], [8.341, 0.148, 16.798], [8.087, 1.45, 20.562], [1.088, 2.699, 22.146], [0.923, 1.548, 18.42], [2.838, 9.098, 22.576], [6.591, 6.355, 14.676], [1.09, 4.171, 20.757], [1.084, 1.449, 20.561], [2.838, 3.849, 22.574], [9.837, 6.654, 22.515], [8.085, 6.7, 20.56], [6.304, 9.368, 14.723], [2.762, 9.715, 16.795], [6.336, 6.656, 22.515], [9.838, 3.845, 22.568], [1.121, 8.355, 16.771], [2.84, 10.536, 21.048], [9.867, 9.338, 17.117], [6.338, 1.408, 22.517], [6.338, 5.286, 21.044], [9.548, 2.592, 18.16], [9.795, 7.99, 18.616], [8.072, 6.755, 18.359], [4.751, 1.492, 18.412], [8.088, 9.423, 20.757], [6.338, 10.536, 21.047], [9.838, 9.094, 22.568], [6.338, 3.848, 22.572], [8.07, 1.198, 18.467], [4.586, 6.698, 20.558], [6.224, 7.865, 17.804], [6.322, 5.548, 18.951], [4.274, 3.336, 17.873], [4.656, 5.829, 16.751], [4.588, 4.171, 20.758], [4.588, 7.948, 22.145], [9.835, 5.461, 18.823], [0.909, 0.302, 16.908], [8.088, 2.701, 22.146], [5.811, 7.898, 15.78], [8.521, 6.158, 15.107], [4.588, 9.421, 20.758], [2.826, 5.654, 18.891], [5.995, 4.221, 17.13], [4.52, 6.837, 18.505], [9.84, 10.536, 21.045], [1.092, 9.422, 20.758], [2.838, 5.286, 21.045], [8.087, 4.172, 20.756], [6.31, 0.22, 18.986], [8.009, 5.198, 16.967], [6.669, 2.495, 17.95], [9.86, 0.119, 18.934], [6.686, 4.668, 10.242], [9.838, 1.404, 22.518], [1.087, 6.697, 20.56], [1.082, 5.662, 16.838], [2.855, 4.455, 16.901], [4.975, 4.723, 13.863], [3.991, 2.058, 15.181], [9.08, 2.886, 13.279], [8.658, 6.294, 11.528], [1.34, 4.188, 13.79], [4.201, 9.821, 13.504], [3.101, 3.733, 15.039], [2.516, 0.489, 14.842], [1.774, 8.188, 13.447], [5.223, 1.474, 13.635], [7.49, 10.091, 11.587], [0.087, 9.914, 14.404], [6.79, 0.878, 15.382], [5.867, 3.286, 15.481], [9.61, 4.427, 15.098]]}, "run_times": ["melt and quench of 2 cells with the learned potential PET-MAD, 64 runs (160 atoms): 2,110 to 10,808 s each on 4 vCPUs (AMD EPYC, Intel Xeon).", "r²SCAN relaxation, 128 runs (160 atoms): 82 to 822 s each on 16 vCPUs (AMD EPYC, Intel Xeon).", "HSE06 single point, 4 runs (160 atoms): 378 to 899 s each on 16 vCPUs (AMD EPYC, Intel Xeon)."]}